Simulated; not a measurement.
{"series": "Decomposition of Al(CH3)(L)2 in the gas", "what_changes": "the ligand L", "about": "These values are gathered from the members' own records, and the series may have further members that aren't given here. A pair of members is compared in the methods that have both. The methods disagree on it if two put it in opposite orders, each by more than any stated margin, and it's otherwise too close to tell if one is within that margin. Signs are counted likewise. A percentage is null where the mean size is within the margin. Agreement between methods doesn't show that they're right.", "quantities": [{"quantity": "log10 of the forward rate per second of the first step of decomposition, or of a ceiling on it, at 300 °C", "methods_and_checks": ["Single points in Gaussian bases in the DFT code, on PBE0-D3(BJ) structures, for the single steps that a search with the learned potential OrbMol-v2 found likeliest. Saddles have transition-state theory's rates, and bonds that break without one a ceiling, from rejoining at every collision. The rates are for 10 Pa of the vapour in 100 Pa of N2, and are forward ones alone, so less is lost where the products rejoin. Surfaces, chains and routes of several steps aren't counted, and can be far faster. Against 5 measured rates of silanes' and aluminium alkyls' eliminations at high pressure, the rates were off by a mean factor of 18.1 in ωB97M-V, 19.8 in PBE0-D3(BJ) and 86.0 in r²SCAN-D4. As free-energy barriers, in ωB97M-V, 8 differences between them of over 0.2 eV (0.68 on average) were 29% off, and 100% had the right sign. So ωB97M-V missed our pass mark (tenfold, with differences under 50% off and 85% right in sign). No transition metal's rate was checked, nor the slowing at low pressure."], "members": [{"member": "Al(C2H5)2(CH3)", "note": "In ωB97M-V at 300 °C the fastest is Al(C2H5)2(CH3) → AlH(C2H5)(CH3) + C2H4, which has the rate of its saddle. It's for single molecules, with no oligomer counted.", "ωB97M-V": 0.6, "PBE0-D3(BJ)": 1.2, "r²SCAN-D4": 2.3, "ωB97M(2)": 0.2, "CCSD(T)": 0.4}, {"member": "Al(CH3)Br2", "note": "In ωB97M-V at 300 °C the fastest is Al(CH3)Br2 → AlBr2 + CH3, which has only a ceiling. It's for single molecules, with no oligomer counted. Its own record has doubts.", "ωB97M-V": -14.4, "PBE0-D3(BJ)": -12.6, "r²SCAN-D4": -11.5, "ωB97M(2)": -14.1, "CCSD(T)": -13.7}, {"member": "Al(CH3)Cl2", "note": "In ωB97M-V at 300 °C the fastest is Al(CH3)Cl2 → AlCl2 + CH3, which has only a ceiling. It's for single molecules, with no oligomer counted. Its own record has doubts.", "ωB97M-V": -15.2, "PBE0-D3(BJ)": -13.3, "r²SCAN-D4": -12.2, "ωB97M(2)": -14.8, "CCSD(T)": -14.3}, {"member": "Al(CH3)F2", "note": "In ωB97M-V at 300 °C the fastest is Al(CH3)F2 → AlF2 + CH3, which has only a ceiling. It's for single molecules, with no oligomer counted. Its own record has doubts.", "ωB97M-V": -15.9, "PBE0-D3(BJ)": -14.0, "r²SCAN-D4": -12.9, "ωB97M(2)": -15.0, "CCSD(T)": -14.9}, {"member": "Al(CH3)I2", "note": "In ωB97M-V at 300 °C the fastest is Al(CH3)I2 → AlI2 + CH3, which has only a ceiling. It's for single molecules, with no oligomer counted. Its own record has doubts.", "ωB97M-V": -13.4, "PBE0-D3(BJ)": -11.7, "r²SCAN-D4": -10.6, "ωB97M(2)": -13.3, "CCSD(T)": -12.8}, {"member": "Al(CH3CH(CH2)CH3)2(CH3)", "note": "In ωB97M-V at 300 °C the fastest is Al(CH3CH(CH2)CH3)2(CH3) → AlH(CH3CH(CH2)CH3)(CH3) + CH3C(CH2)CH3, which has the rate of its saddle. It's for single molecules, with no oligomer counted.", "ωB97M-V": 2.8, "PBE0-D3(BJ)": 3.5, "r²SCAN-D4": 4.6, "ωB97M(2)": 2.5, "CCSD(T)": 2.5}, {"member": "Al(N(CH3)2)2(CH3)", "note": "In ωB97M-V at 300 °C the fastest is Al(N(CH3)2)2(CH3) → AlH(N(CH3)2)(CH3) + CH3NCH2, which has the rate of its saddle. It's for single molecules, with no oligomer counted.", "ωB97M-V": -2.9, "PBE0-D3(BJ)": -2.2, "r²SCAN-D4": -1.3, "ωB97M(2)": -3.2, "CCSD(T)": -3.2}, {"member": "AlH2(CH3)", "note": "In ωB97M-V at 300 °C the fastest is AlH2(CH3) → Al(CH3) + H2, which has the rate of its saddle. It's for single molecules, with no oligomer counted.", "ωB97M-V": -13.3, "PBE0-D3(BJ)": -11.6, "r²SCAN-D4": -11.1, "ωB97M(2)": -14.0, "CCSD(T)": -12.7}], "agreement": {"margin": 0.5, "all methods": {"on_each_member's_sign": {"agree": 7, "disagree": 0, "too_close_to_tell": 1}, "on_each_pair's_order": {"agree": 25, "disagree": 0, "too_close_to_tell": 3}}, "PBE0-D3(BJ) against ωB97M-V": {"on_each_member's_sign": {"agree": 8, "disagree": 0}, "on_each_pair's_order": {"agree": 27, "disagree": 0, "too_close_to_tell": 1}, "mean_difference": 1.38, "mean_absolute_difference_as_percent_of_the_mean_size": 14.0, "mean_absolute_difference_in_changes_between_members_as_percent_of_their_mean_size": 7.5}, "r²SCAN-D4 against ωB97M-V": {"on_each_member's_sign": {"agree": 8, "disagree": 0}, "on_each_pair's_order": {"agree": 26, "disagree": 0, "too_close_to_tell": 2}, "mean_difference": 2.38, "mean_absolute_difference_as_percent_of_the_mean_size": 24.2, "mean_absolute_difference_in_changes_between_members_as_percent_of_their_mean_size": 8.3}, "ωB97M(2) against ωB97M-V": {"on_each_member's_sign": {"agree": 7, "disagree": 0, "too_close_to_tell": 1}, "on_each_pair's_order": {"agree": 25, "disagree": 0, "too_close_to_tell": 3}, "mean_difference": 0.0, "mean_absolute_difference_as_percent_of_the_mean_size": 4.3, "mean_absolute_difference_in_changes_between_members_as_percent_of_their_mean_size": 7.1}, "CCSD(T) against ωB97M-V": {"on_each_member's_sign": {"agree": 7, "disagree": 0, "too_close_to_tell": 1}, "on_each_pair's_order": {"agree": 27, "disagree": 0, "too_close_to_tell": 1}, "mean_difference": 0.375, "mean_absolute_difference_as_percent_of_the_mean_size": 5.9, "mean_absolute_difference_in_changes_between_members_as_percent_of_their_mean_size": 7.3}}}]}